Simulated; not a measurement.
{"formula": "Sr2LaGe6", "space_group": "P6/mmm", "property": "Bader charges", "method": {"name": "r²SCAN, with Bader's analysis of the density", "program": "our DFT code", "known_error": "In our tests on over 100 crystals, our DFT code's and VASP's mean charges of an element differed by 0.01 e in the median, and by about 0.3 e at most, in perchlorates, where our DFT code's match a calculation with all the electrons."}, "notes": ["A Bader charge is not an oxidation state: in a salt it's usually smaller, and in an alloy it also counts how the atoms share the space.", "Our own script averages the atoms' charges, and gives any maximum of the density on a bond between two like atoms of a non-metal or metalloid to those atoms.", "Electrons between the atoms, as in an electride, count as an atom's unless the density has a maximum there."], "structure": {"cell": {"a": 7.679, "c": 4.422}, "sites": [["Sr", "2c", "1/3", "2/3", 0], ["La", "1a", 0, 0, 0], ["Ge", "6k", 0.3303, 0, 0.5]], "relaxed_in": "r²SCAN", "starting_structure": "a calculated one from the Alexandria database"}, "values": {"mean_charges_e": {"Sr": 1.38, "La": 1.5, "Ge": -0.71}, "mean_basin_volumes_Å3": {"Sr": 19.8, "La": 24.3, "Ge": 27.0}}, "ground_state": {"method": "r²SCAN", "program": "our DFT code", "energy_above_hull_meV_per_atom": 79, "magnetic_order": "none"}, "run_times": {"this_property": ["Our DFT code, r²SCAN single point with Bader charges (9 atoms, 539 k-points): 23 s on 4 vCPUs (AMD EPYC)."]}}